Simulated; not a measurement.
{"material": "amorphous Si₆₉Sr₃₁ oxynitride with 30% N", "family": "silicate glasses and oxynitrides", "design": {"base": "Si", "second": "Sr", "second_percent": 31, "third": null, "third_percent": 0, "fourth": null, "fourth_percent": 0, "nitrogen": 30}, "nominal_atomic_percent": {"N": 17.85, "O": 41.65, "Si": 27.94, "Sr": 12.55}, "method": "One cell of this glass, which learned potentials quenched from the melt and DFT then relaxed. One cell's values scatter about the glass's. Springs kept the hot anions from pairing. So fast a quench leaves more disorder than a real glass has, and the composition may really crystallise or unmix. VASP then calculated the cells in r²SCAN+rVV10 at one k-point, without spin. A cell counts as relaxed if no force is over 0.15 eV/Å. A learned potential proposes how the ions follow a strain or a field, and directions in which it slides are pinned. That can leave one cell's modulus a fifth too high. The moduli are Voigt's averages, an upper bound. Neighbours are counted within 1.32 times the cation's usual distance to its three nearest anions, and their means are over the cations. The mean bond length averages each kind of bond's median. The formation energy is from the elements' crystals and molecules, whose runs had their own cutoff and k-meshes, with no correction. The electrons' responses are plain r²SCAN's. The spectrum is of independent electrons on a finer mesh, with the empty bands raised by HSE06's shift. Tauc's line is fitted where α is 30,000 to 200,000 per cm, and no gap is given where it ends well below the cells' lowest transitions. The index is at 633 nm, from ε∞ in a finite field, with that spectrum's dispersion.", "check_against_measurements": {"summary": "Against measurements on dense films and bulk glasses of oxides and oxynitrides, this method's mean error, and its root-mean-square error in a change, were: density 1% low and 5% (45 cases); Young's modulus 18% low and 21% (29 cases); index 1% high and 3% (34 cases); dielectric constant κ 3% low and 37% (76 cases); Tauc gap 13% low and 23% (31 cases, and 1 with no value). Over amorphous materials of all sorts, they were 1% high and 2% for 50 bond lengths, and 1% high and 13% for 53 coordination numbers. No formation energy or thermal conductivity was compared.", "properties": {"density": {"bar": "met", "least_change_taken_as_resolved": "12%"}, "Young's modulus": {"bar": "missed, with an error in a change of 21% (23% among films), against a bar of 11% and 64% for predicting no change", "least_change_taken_as_resolved": "26%"}, "refractive index": {"bar": "missed, with an error in a change of 4.1% among films, against a bar of 3.5% and 19% for predicting no change", "least_change_taken_as_resolved": "7%"}, "dielectric constant κ": {"bar": "missed, with an error in a change of 37% (45% among films), against a bar of 15% and 90% for predicting no change", "least_change_taken_as_resolved": "45%"}, "Tauc gap": {"bar": "missed, with an error in a change of 23%, against a bar of 9% and 39% for predicting no change", "least_change_taken_as_resolved": "26%"}, "mean bond length": {"bar": "missed, with an error in a change of 2.7% among films, against a bar of 2% and 22% for predicting no change", "least_change_taken_as_resolved": "4%"}, "mean coordination number": {"bar": "missed, with an error in a change of 13% (15% among films), against a bar of 10% and 69% for predicting no change", "least_change_taken_as_resolved": "17%"}}}, "atoms_in_the_cell": {"N": 18, "O": 42, "Si": 28, "Sr": 13}, "density_g_per_cm3": 3.437, "youngs_modulus_gpa": 100.842, "mean_coordination": 5.073, "mean_bond_length_angstrom": 2.129, "formation_energy_ev_per_atom": -2.543, "static_dielectric_constant": 9.319, "refractive_index": 1.738, "tauc_gap_ev": 5.237, "bulk_modulus_gpa": 74.861, "shear_modulus_gpa": 39.531, "electronic_dielectric_constant": 2.957, "hse06_gap_between_levels_at_gamma_ev": 3.907, "failures": [], "structure_from_the_learned_potential": {"cubic_cell_side_angstrom": 11.159, "positions_angstrom": {"N": [[10.109, 11.121, 1.293], [8.428, 2.351, 1.31], [7.938, 4.581, 0.28], [10.98, 8.454, 1.427], [3.451, 1.315, 0.037], [2.577, 5.782, 9.721], [4.563, 10.661, 4.064], [10.254, 0.529, 9.487], [5.418, 9.953, 6.893], [7.305, 7.218, 10.478], [7.667, 6.399, 4.768], [6.908, 4.275, 2.994], [5.745, 2.805, 0.683], [3.325, 4.213, 0.787], [3.493, 10.554, 9.09], [7.079, 9.664, 9.203], [1.82, 10.512, 1.646], [0.341, 7.389, 4.818]], "O": [[5.653, 0.794, 9.791], [9.252, 3.042, 9.708], [10.901, 9.866, 3.571], [3.298, 1.49, 2.61], [9.72, 6.586, 0.069], [7.8, 1.139, 8.416], [4.722, 10.161, 0.413], [2.572, 5.121, 4.929], [10.541, 4.791, 4.981], [9.564, 6.565, 6.696], [10.547, 2.167, 2.926], [3.276, 7.074, 6.694], [4.801, 6.505, 11.021], [10.654, 3.832, 0.752], [4.058, 3.323, 9.554], [0.281, 10.038, 6.01], [5.273, 7.854, 8.705], [7.977, 0.267, 10.856], [7.302, 7.947, 7.016], [2.801, 10.247, 6.628], [1.15, 1.184, 6.977], [4.392, 1.255, 7.225], [2.651, 6.774, 1.251], [1.162, 1.914, 0.994], [6.033, 3.37, 6.435], [8.427, 0.604, 3.392], [5.373, 6.536, 3.26], [7.833, 6.676, 2.016], [0.898, 5.762, 6.926], [6.365, 0.899, 5.555], [4.141, 2.169, 4.84], [1.274, 3.898, 2.867], [9.298, 8.766, 5.374], [6.072, 5.464, 8.768], [3.229, 4.542, 7.341], [1.988, 0.572, 4.641], [7.035, 9.679, 4.673], [9.63, 2.226, 7.124], [0.315, 7.856, 9.786], [9.297, 9.227, 10.613], [7.146, 9.337, 0.995], [1.421, 3.504, 8.923]], "Si": [[4.284, 0.009, 10.428], [6.886, 5.98, 3.279], [6.274, 8.88, 7.897], [2.396, 0.877, 1.351], [0.416, 3.007, 1.907], [0.262, 10.001, 1.934], [9.172, 3.394, 0.181], [10.898, 6.14, 5.774], [10.557, 8.04, 11.055], [7.032, 3.551, 1.464], [1.531, 11.102, 6.1], [7.566, 8.88, 10.69], [4.154, 2.968, 0.081], [9.356, 1.235, 2.257], [10.93, 8.916, 4.921], [5.259, 2.025, 6.057], [9.412, 1.721, 8.628], [9.575, 10.974, 10.828], [2.824, 4.297, 8.946], [4.041, 10.823, 7.545], [2.5, 5.729, 6.4], [5.816, 6.665, 9.768], [5.78, 10.466, 5.207], [8.388, 7.418, 5.878], [7.088, 0.158, 9.5], [3.516, 0.789, 4.065], [8.148, 6.242, 0.458], [3.252, 5.759, 0.132]], "Sr": [[2.538, 8.147, 8.749], [4.006, 4.293, 3.12], [1.096, 3.086, 5.359], [5.446, 5.962, 6.472], [1.509, 1.223, 9.358], [8.775, 0.091, 5.779], [0.004, 5.404, 9.312], [4.212, 8.443, 1.994], [0.766, 6.267, 2.628], [8.515, 8.985, 2.873], [8.34, 3.832, 5.116], [6.169, 0.439, 1.806], [6.441, 3.244, 9.111]]}}, "structure_relaxed_by_dft": {"cubic_cell_side_angstrom": 11.125, "positions_angstrom": {"N": [[10.076, 11.086, 1.29], [8.4, 2.336, 1.3], [7.899, 4.559, 0.269], [10.941, 8.423, 1.438], [3.436, 1.296, 0.042], [2.576, 5.765, 9.672], [4.528, 10.636, 4.036], [10.221, 0.527, 9.445], [5.393, 9.914, 6.866], [7.279, 7.189, 10.441], [7.676, 6.359, 4.753], [6.889, 4.247, 2.99], [5.705, 2.795, 0.698], [3.277, 4.189, 0.777], [3.47, 10.518, 9.064], [7.066, 9.628, 9.161], [1.82, 10.47, 1.66], [0.336, 7.387, 4.801]], "O": [[5.633, 0.788, 9.767], [9.239, 3.046, 9.663], [10.852, 9.857, 3.569], [3.27, 1.513, 2.6], [9.693, 6.559, 0.067], [7.777, 1.141, 8.372], [4.705, 10.104, 0.421], [2.596, 5.172, 4.883], [10.532, 4.781, 4.981], [9.552, 6.56, 6.701], [10.506, 2.167, 2.93], [3.307, 7.092, 6.673], [4.804, 6.426, 10.994], [10.622, 3.835, 0.765], [4.034, 3.299, 9.514], [0.257, 10.035, 6.009], [5.24, 7.832, 8.701], [7.948, 0.266, 10.818], [7.261, 7.893, 6.998], [2.789, 10.223, 6.591], [1.153, 1.2, 6.983], [4.388, 1.258, 7.212], [2.641, 6.76, 1.241], [1.144, 1.903, 0.986], [6.036, 3.359, 6.42], [8.392, 0.598, 3.396], [5.362, 6.509, 3.277], [7.817, 6.645, 2.012], [0.925, 5.773, 6.905], [6.34, 0.885, 5.52], [4.122, 2.176, 4.83], [1.291, 3.873, 2.883], [9.258, 8.754, 5.38], [6.065, 5.44, 8.71], [3.237, 4.537, 7.286], [1.96, 0.597, 4.629], [6.985, 9.609, 4.64], [9.601, 2.232, 7.074], [0.311, 7.837, 9.748], [9.273, 9.196, 10.581], [7.133, 9.305, 1.003], [1.407, 3.503, 8.84]], "Si": [[4.267, 11.117, 10.402], [6.879, 5.947, 3.277], [6.241, 8.844, 7.872], [2.383, 0.87, 1.349], [0.417, 2.998, 1.916], [0.255, 9.97, 1.94], [9.144, 3.385, 0.176], [10.878, 6.141, 5.764], [10.526, 8.014, 11.029], [7.005, 3.532, 1.458], [1.515, 11.086, 6.09], [7.537, 8.851, 10.656], [4.12, 2.949, 0.082], [9.322, 1.225, 2.256], [10.887, 8.91, 4.919], [5.251, 2.018, 6.038], [9.393, 1.722, 8.584], [9.548, 10.942, 10.792], [2.82, 4.288, 8.889], [4.026, 10.789, 7.523], [2.522, 5.754, 6.368], [5.799, 6.629, 9.73], [5.742, 10.416, 5.177], [8.366, 7.392, 5.869], [7.067, 0.154, 9.458], [3.488, 0.803, 4.047], [8.122, 6.216, 0.45], [3.238, 5.736, 0.122]], "Sr": [[2.521, 8.135, 8.721], [4.001, 4.277, 3.092], [1.151, 3.115, 5.404], [5.452, 5.924, 6.398], [1.506, 1.239, 9.349], [8.728, 0.084, 5.779], [0.001, 5.395, 9.263], [4.177, 8.421, 2.058], [0.775, 6.234, 2.637], [8.492, 8.943, 2.877], [8.357, 3.766, 5.076], [6.161, 0.422, 1.809], [6.417, 3.226, 9.08]]}}, "run_times": ["melt and quench on the learned potential PET-MAD-S 1.6 (with VASP's single points, to correct its pressure), 6 runs (99 to 102 atoms): 4,866 to 6,027 s each on 4 vCPUs (AMD EPYC).", "r²SCAN+rVV10 relaxation in VASP, 6 runs (99 to 102 atoms): 265 to 3,467 s each on 16 vCPUs (AMD EPYC, Intel Xeon).", "r²SCAN response to a field in VASP, 4 runs (99 to 101 atoms): 611 to 2,295 s each on 16 vCPUs (AMD EPYC, Intel Xeon).", "r²SCAN+rVV10 force constants in VASP, 4 runs (99 to 101 atoms): 677 to 958 s each on 16 vCPUs (AMD EPYC).", "r²SCAN+rVV10 elastic constants in VASP, 6 runs (99 to 102 atoms): 642 to 1,678 s each on 16 vCPUs (AMD EPYC, Intel Xeon).", "HSE06 levels in VASP, 4 runs (99 to 101 atoms): 208 to 275 s each on 16 vCPUs (AMD EPYC).", "r²SCAN optical spectrum in VASP, 4 runs (99 to 101 atoms): 349 to 1,387 s each on 16 vCPUs (AMD EPYC, Intel Xeon)."]}